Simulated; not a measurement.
{"formula": "CaLaNS", "space_group": "R3m", "property": "band gap under pressure", "method": {"name": "r²SCAN, from cells of slightly less and more volume with the shape and atoms relaxed, at 0 K", "program": "dft", "known_error": "In our tests of r²SCAN on nine mostly stiff crystals without moments, the gap's dE/d ln V was on average 1.0 eV from the measured one and its dE/dP 7 meV per GPa, though a soft crystal's error per GPa can be many times that."}, "notes": ["The remaining notes are on the crystal's structure and ground state.", "The gap in r²SCAN is typically 20 to 30% too narrow, by our tests."], "structure": {"cell": {"a": 3.855, "c": 19.351}, "sites": [["Ca", "3a", 0, 0, 0], ["La", "3a", 0, 0, 0.4754], ["N", "3a", 0, 0, 0.7494], ["S", "3a", 0, 0, 0.2471]], "relaxed_in": "r²SCAN", "starting_structure": "a calculated one from the Alexandria database"}, "values": {"gap_slope_with_pressure_meV_per_GPa": -24.4, "gap_slope_with_log_volume_eV": 2.05, "least_direct_gap_slope_with_log_volume_eV": 2.03, "hydrostatic_bulk_modulus_GPa": 84.2}, "ground_state": {"method": "r²SCAN", "program": "dft", "energy_above_hull_meV_per_atom": 65, "band_gap_eV": 2.25, "magnetic_order": "none"}, "notes_on_the_results": {"notes": ["With 2% less and more volume (steps of 0.02 in ln V), and the shape and atoms relaxed, the pressure changes by +1.75 and −1.61 GPa, which is a bulk modulus of 84.2 GPa. Each 1% of volume changes a by 0.32% and c by 0.35%.", "The r²SCAN gap changes by −42 meV when squeezed and by +40 meV when stretched, so dE/d ln V is 2.05 eV and dE/dP is −24.4 meV per GPa.", "The least direct gap changes by −42 meV when squeezed and by +39 meV when stretched, so its dE/d ln V is 2.03 eV and its dE/dP is −24.2 meV per GPa."]}, "run_times": {"this_property": ["r²SCAN relaxation in a fixed cell, 5 runs (4 atoms, 500 k-points): from 10 s (2 steps) to 19 s (5 steps) on 4 vCPUs (AMD EPYC), summing to 70 s.", "r²SCAN single point with band energies, 3 runs (4 atoms, 108 k-points, bands at 37 k-points): 5 to 6 s each on 4 vCPUs (AMD EPYC), summing to 17 s.", "Together these used 5.8 vCPU-minutes."]}}